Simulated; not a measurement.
{"formula": "LaGa3(BO3)4", "space_group": "R32", "property": "band gap under pressure", "method": {"name": "r²SCAN, from cells of slightly less and more volume with the shape and atoms relaxed, at 0 K", "program": "dft", "known_error": "In our tests of r²SCAN on nine mostly stiff crystals without moments, the gap's dE/d ln V was on average 1.0 eV from the measured one and its dE/dP 7 meV per GPa, though a soft crystal's error per GPa can be many times that."}, "notes": ["The remaining notes are on the crystal's structure and ground state.", "The gap in r²SCAN is typically 20 to 30% too narrow, by our tests."], "values": {"gap_slope_with_pressure_meV_per_GPa": 37.2, "gap_slope_with_log_volume_eV": -6.63, "least_direct_gap_slope_with_log_volume_eV": -6.41, "hydrostatic_bulk_modulus_GPa": 178}, "structure": {"cell": {"a": 9.532, "c": 7.557}, "sites": [["La", "3a", 0, 0, 0], ["Ga", "9d", 0.553, 0, 0], ["B", "3b", 0, 0, 0.5], ["B", "9e", 0.4433, 0, 0.5], ["O", "9e", 0.5891, 0, 0.5], ["O", "9e", 0.8544, 0, 0.5], ["O", "18f", 0.0289, 0.2179, 0.1903]], "relaxed_in": "r²SCAN", "starting_structure": "a calculated one from the Alexandria database"}, "ground_state": {"method": "r²SCAN", "program": "dft", "energy_above_hull_meV_per_atom": 12, "band_gap_eV": 5.2, "magnetic_order": "none"}, "notes_on_the_results": {"notes": ["With 2% less and more volume (steps of 0.02 in ln V), and the shape and atoms relaxed, the pressure changes by +3.71 and −3.41 GPa, which is a bulk modulus of 178 GPa. Each 1% of volume changes a by 0.20% and c by 0.59%.", "The r²SCAN gap changes by +129 meV when squeezed and by −136 meV when stretched, so dE/d ln V is −6.63 eV and dE/dP is 37.2 meV per GPa.", "The least direct gap changes by +124 meV when squeezed and by −132 meV when stretched, so its dE/d ln V is −6.41 eV and its dE/dP is 36.0 meV per GPa."]}, "run_times": {"this_property": ["r²SCAN relaxation in a fixed cell, 5 runs (20 atoms, 6×6×6 k-mesh): from 12 s (1 step) to 23 s (5 steps) on 16 vCPUs (AMD EPYC), summing to 83 s.", "r²SCAN single point with band energies, 3 runs (20 atoms, 54 k-points, bands at 34 k-points): 13 to 14 s each on 4 vCPUs (AMD EPYC), summing to 41 s.", "Together these used 25 vCPU-minutes."]}}